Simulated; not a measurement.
{"formula": "KCaAsCl6", "space_group": "P312", "property": "refractive index and optical absorption", "method": {"name": "r²SCAN+rVV10 by independent particles, moved to HSE06's gap, without excitons, local fields, phonons or spin–orbit coupling", "program": "dft", "known_error": "In our tests on 54 crystals with direct gaps over 1.2 eV, it missed the refractive index measured below the gap by 3% on average, while Abbe numbers were about a quarter too high, and absorption near the edge was often only half the measured."}, "notes": ["The onsets rest on HSE06's gap, which is too narrow in such halides, and leave out excitons, which lower a real edge and so take back part of that error. In our tests on five, that gap lay from 1.5 eV under the measured edge of absorption to 0.3 above it.", "Coordinates of k are in the reciprocal axes of the conventional cell.", "The remaining notes are on the crystal's structure and ground state.", "The gap of a halide in r²SCAN+rVV10 is typically 25 to 35% too narrow, by our tests."], "caution": "Some of these results are doubtful; see the notes after them.", "structure": {"cell": {"a": 6.813, "c": 6.519}, "sites": [["K", "1a", 0, 0, 0], ["Ca", "1d", "1/3", "2/3", 0.5], ["As", "1f", "2/3", "1/3", 0.5], ["Cl", "6l", 0.3795, 0.0238, 0.7243]], "relaxed_in": "r²SCAN+rVV10", "starting_structure": "a calculated one from the Alexandria database"}, "values": {"refractive_index_at_long_wavelengths": 1.86, "electronic_permittivity": 3.46, "refractive_index_at_589_nm": 1.92, "refractive_index_at_589_nm_by_polarisation": {"across c": 1.93, "along c": 1.91}, "birefringence_at_long_wavelengths": 0.022, "birefringence_at_589_nm": 0.026, "abbe_number": 19, "onset_of_direct_absorption_at_1_per_μm_eV": 4.5, "onset_above_band_gap_eV": 0.02, "onset_of_direct_absorption_at_10_per_μm_eV": 4.57, "direct_absorption_at_589_nm_per_μm": 0, "efficiency_of_an_ideal_solar_cell_0.5_μm_thick_by_direct_absorption_percent": 0.0}, "ground_state": {"method": "r²SCAN+rVV10", "program": "dft", "energy_above_hull_meV_per_atom": 62, "magnetic_order": "none"}, "notes_on_the_results": {"notes": ["Every transition is moved up by 0.66 eV, which makes the least direct gap 4.50 eV, as in HSE06. The band gap in HSE06 is 4.48 eV, and without phonons nothing is absorbed between the two.", "The transition across r²SCAN+rVV10's least direct gap, at a point near k = (0.33, 0.33, 0.24), is allowed: its Kane energy 2|p|²/m is 1.46 eV, as a mean over polarisations (2.2 across c and 0.00 along c).", "The polarisations' onsets lie close together: their spread, from where one reaches 1 per μm to where all do, is 0.06 eV.", "Up to 12 eV, the mean ε₂, smoothed by 0.1 eV, has 5 peaks, of which the lowest in energy and the most prominent are 8.5 at 4.9 eV, 8.3 at 6.7 eV, 2.5 at 8.5 eV and 2.9 at 9.7 eV.", "Spin–orbit coupling, which is left out, narrows the least direct gap by 0.11 eV, and may move the onsets by as much."]}, "run_times": {"this_property": ["HSE06 single point with band energies (9 atoms, 3×3×3 k-mesh, bands at 4 k-points): 32 s on 16 vCPUs (Intel Xeon).", "r²SCAN+rVV10 single point with independent-particle optics (9 atoms, 80 k-points, 90 bands, k·p interpolation between the k-points): 34 s on 4 vCPUs (Intel Xeon).", "r²SCAN+rVV10 single point with independent-particle optics (9 atoms, 80 k-points, 1 k-point for the optics, 28 empty bands): 22 s on 4 vCPUs (Intel Xeon).", "Together these used 12 vCPU-minutes."]}}